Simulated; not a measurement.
{"formula": "Li3RhH4", "space_group": "Cmcm", "property": "elastic stiffness", "method": {"name": "r²SCAN, from the stresses under strains of about 1% with the atoms relaxed, at 0 K", "program": "dft", "known_error": "In our tests of r²SCAN on semiconductors and insulators without moments, the bulk modulus was typically 6% from the measured one (167 crystals), and the shear modulus 4%, mostly too high (57)."}, "notes": ["The constants are the independent ones, in Voigt's notation, with x along a and y in the plane of a and b.", "The first three moduli are a polycrystal's, as Hill's means of Reuss's and Voigt's bounds, and they give the sound speeds and the Debye temperature. The hydrostatic bulk modulus is a single crystal's, in the limit of zero pressure. The minimum conductivity is Cahill's estimate of what vibrations alone would carry in the same solid fully disordered, at high temperature, and isn't the crystal's.", "An elastically stable crystal can still have unstable vibrations."], "structure": {"cell": {"a": 3.743, "b": 8.901, "c": 8.793}, "sites": [["Li", "4c", 0, 0.0099, 0.25], ["Li", "8f", 0, 0.3373, 0.0699], ["Rh", "4c", 0, 0.7015, 0.25], ["H", "8f", 0, 0.1691, 0.6132], ["H", "8f", 0, 0.4362, 0.6232]], "relaxed_in": "r²SCAN", "starting_structure": "a calculated one from the Materials Project"}, "values": {"bulk_modulus_GPa": 41.6, "shear_modulus_GPa": 26.3, "young_modulus_GPa": 65.1, "poisson_ratio": 0.24, "elastically_stable": true, "elastic_constants_GPa": {"C11": 68.6, "C12": 29.3, "C13": 22.6, "C22": 90.5, "C23": 9.2, "C33": 93.9, "C44": 19.2, "C55": 22.6, "C66": 30.8}, "density_g_per_cm3": 2.9, "hydrostatic_bulk_modulus_GPa": 41.6, "bulk_modulus_bounds_GPa": [41.6, 41.6], "shear_modulus_bounds_GPa": [25.2, 27.3], "universal_anisotropy_index": 0.41, "bulk_over_shear_modulus": 1.58, "young_moduli_along_x_y_z_GPa": [55.0, 78.0, 86.5], "linear_compressibilities_along_x_y_z_per_TPa": [8.85, 7.39, 7.79], "longitudinal_sound_speed_km_per_s": 5.15, "transverse_sound_speed_km_per_s": 3.01, "mean_sound_speed_km_per_s": 3.34, "debye_temperature_K": 475, "minimum_lattice_thermal_conductivity_W_per_m_K": 1.4}, "ground_state": {"method": "r²SCAN", "program": "dft", "energy_above_hull_meV_per_atom": 0, "magnetic_order": "none"}, "notes_on_the_results": {"notes": ["The remaining notes are on the crystal's structure and ground state.", "At its size, the gap in r²SCAN is typically 20 to 40% too narrow, by our tests, and can be under half the real one."]}, "run_times": {"this_property": ["r²SCAN relaxation in a fixed cell for the elastic constants, 7 runs (16 atoms, 384 k-points): from 7 s (1 step) to 16 s (4 steps) on 16 vCPUs (AMD EPYC), summing to 93 s."]}}